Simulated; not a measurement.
{"formula": "C10H9Cl2N3Zn", "space_group": "P-1", "property": "orbital make-up of the electronic states", "method": {"name": "r²SCAN+rVV10, with Löwdin's projections of the states", "program": "our DFT code", "known_error": "In our tests on 61 crystals, our DFT code and VASP agreed within 0.05 eV on a centre and 1 point on a share nine times in ten, but another choice of orbitals often changes a share by 10 to 60% of itself, and typically moves a centre by 0.1 eV, or by 0.3 for an early metal's d and 0.7 for a metal's p."}, "notes": ["Our DFT code projects the states on free atoms' orbitals, made orthogonal by Löwdin's method, and our own script averages over energy, so counts and shares are approximate.", "A shell's centre is the mean energy of the middle 80% of its filled states, over all its element's atoms, and its marks are the means around their 10% and 90% points. Its count includes its share of the bonds, so a formally empty shell has one too.", "In our tests against measurement (in arXiv:1505.05245 and arXiv:2007.11150), r²SCAN put the d states of Zn and Cd 1.6 to 3.2 eV too high.", "Energies are from the valence-band top, and states are counted down to −12 eV, or −17 for Zn 3d. A shell may have gaps between its marks, so its centre is a mean and needn't be a level. Weight in a distant band can pull a mark far out, and the centre too.", "The shares of the highest filled and the lowest empty state are means over any states that are degenerate with them. Those within 0.3 eV can differ, since a flatter band nearby can outweigh that state.", "The rest of the states lies in shells that aren't named, such as most elements' outer s, or in no orbital, as between the atoms. Most metals' empty p shells aren't projected on, so their neighbours' counts and shares take in part of that weight.", "The remaining notes are on the crystal's structure and ground state.", "In a crystal of molecules, the gap in r²SCAN+rVV10 was typically 35 to 45% narrower than by G₀W₀ in our tests."], "caution": "Some of these results are doubtful; see the notes after them.", "values": {"filled_shells": {"Zn 3d": {"electrons_per_atom": 10.0, "centre_eV": -5.38, "lower_mark_eV": -6.1, "upper_mark_eV": -3.5}, "C 2p": {"electrons_per_atom": 2.8, "centre_eV": -5.35, "lower_mark_eV": -10.3, "upper_mark_eV": -1.5}, "N 2p": {"electrons_per_atom": 3.7, "centre_eV": -5.52, "lower_mark_eV": -10.7, "upper_mark_eV": -1.3}, "H 1s": {"electrons_per_atom": 0.7, "centre_eV": -6.29, "lower_mark_eV": -10.4, "upper_mark_eV": -3.7}, "Cl 3p": {"electrons_per_atom": 5.7, "centre_eV": -1.7, "lower_mark_eV": -3.7, "upper_mark_eV": -1.0}}, "shares_within_0.3_eV_of_the_valence_band_top_percent": {"C 2p": 62, "N 2p": 33, "Cl 3p": 3, "the rest": 1}, "shares_within_0.3_eV_of_the_conduction_band_bottom_percent": {"C 2p": 72, "N 2p": 22, "the rest": 5}, "shares_of_the_highest_filled_state_percent": {"C 2p": 61, "N 2p": 33, "Cl 3p": 4, "the rest": 1}, "shares_of_the_lowest_empty_state_percent": {"C 2p": 72, "N 2p": 21, "the rest": 6}}, "structure": {"cell": {"a": 7.22, "b": 8.484, "c": 9.268, "alpha": 75.61, "beta": 89.97, "gamma": 83.91}, "sites": [["Zn", "2i", 0.2407, 0.3099, 0.3442], ["C", "2i", 0.1468, 0.1626, 0.8037], ["C", "2i", 0.1534, 0.1803, 0.6523], ["C", "2i", 0.1966, 0.2902, 0.8608], ["C", "2i", 0.2459, 0.4302, 0.7648], ["C", "2i", 0.2443, 0.4418, 0.6111], ["C", "2i", 0.2683, 0.6165, 0.1258], ["C", "2i", 0.2927, 0.6454, 0.3668], ["C", "2i", 0.3089, 0.7734, 0.0644], ["C", "2i", 0.333, 0.8077, 0.3125], ["C", "2i", 0.3424, 0.8705, 0.1612], ["N", "2i", 0.2022, 0.3167, 0.5567], ["N", "2i", 0.2618, 0.5514, 0.274], ["N", "2i", 0.288, 0.5865, 0.5191], ["H", "2i", 0.1026, 0.0519, 0.8742], ["H", "2i", 0.119, 0.0837, 0.6027], ["H", "2i", 0.1935, 0.2794, 0.98], ["H", "2i", 0.2829, 0.5335, 0.8033], ["H", "2i", 0.2386, 0.5358, 0.0566], ["H", "2i", 0.3203, 0.6694, 0.5761], ["H", "2i", 0.3153, 0.8168, 0.9447], ["H", "2i", 0.3578, 0.8807, 0.3899], ["H", "2i", 0.3749, 0.9954, 0.1198], ["Cl", "2i", 0.0167, 0.2113, 0.2447], ["Cl", "2i", 0.4802, 0.8196, 0.6875]], "relaxed_in": "r²SCAN+rVV10", "starting_structure": "a measured one from the Crystallography Open Database"}, "ground_state": {"method": "r²SCAN+rVV10", "program": "our DFT code", "energy_above_hull_meV_per_atom": 186, "magnetic_order": "none"}, "notes_on_the_results": {"notes": ["What a shell has below the lowest energy that is counted, as in the 2s bands of N, O and F, is left out, so its count can be short. That limit may run through a band here, so the marks and centres of C 2p, N 2p and H 1s may depend on it."]}, "run_times": {"this_property": ["Our DFT code, r²SCAN+rVV10 single point with density of states (50 atoms, 36 k-points, 392-point k-mesh for the density of states): 2.1 min on 16 vCPUs (AMD EPYC)."]}}